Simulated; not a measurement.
{"formula": "Na2TeO3", "space_group": "P2_1/c", "property": "surface energy and band edges", "of": {"face": "(0 0 1)", "termination": "O (out of NaO2), with Te (out of TeO) at 0.12 Å, O (out of TeO) at 1.27 Å, NaO (out of NaO2) at 1.41 Å, Na at 1.74 Å, Na at 3.04 Å, NaO2 at 3.39 Å, TeO at 3.53 Å, TeO at 4.68 Å, NaO2 at 4.82 Å and Na at 5.16 Å beneath it as cut"}, "method": {"name": "r²SCAN on a slab, with HSE06 for the band edges that are marked so", "program": "dft", "known_error": "In our tests on ten faces, ionisation energies were on average 0.4 eV off in HSE06 and 0.8 in r²SCAN, and up to 1.1 and 1.7 too low (MgO), and seven faces' affinities 0.3 and 0.4 eV off on average, and up to 0.9 and 1.2; the surface energy is untested."}, "notes": ["The cut isn't flat, but goes round some atoms.", "The cut breaks 11.9 Na–O (2.39 to 2.55 Å) bonds per nm², for the two new faces together.", "The slab is bare and stoichiometric. A learned potential (PET-OMat) chose its cut and starting positions, from which r²SCAN relaxed it, with its middle held. A reconstruction may have been missed.", "The values leave out spin–orbit coupling.", "The remaining notes are on the crystal's structure and ground state.", "The gap in r²SCAN is typically 20 to 30% too narrow, by our tests."], "caution": "The crystal's structure or ground state is in some doubt; see the notes after the results.", "values": {"surface_energy_J_per_m2": 0.3, "ionisation_energy_eV": 5.68, "electron_affinity_eV": 1.99, "ionisation_energy_hse06_eV": 6.12, "electron_affinity_hse06_eV": 1.7, "gap_at_face_eV": 3.69, "tensile_surface_stress_averaged_over_directions_N_per_m": 0.2, "outer_atoms_move_out_from_slab_middle_A": {"O": -0.25}}, "structure": {"cell": {"a": 4.937, "b": 10.231, "c": 6.84, "beta": 91.95}, "sites": [["Na", "4e", 0.2435, 0.2468, 0.4051], ["Na", "4e", 0.2549, 0.5866, 0.8589], ["Te", "4e", 0.2387, 0.5825, 0.3327], ["O", "4e", 0.14, 0.0954, 0.1501], ["O", "4e", 0.2511, 0.0631, 0.6645], ["O", "4e", 0.2719, 0.7164, 0.145]], "relaxed_in": "r²SCAN", "starting_structure": "a measured one from the Crystallography Open Database", "slab": {"atoms": 72, "thickness_A": 20.5, "surface_cell": {"a": 4.94, "b": 10.23, "gamma": 90.0}}}, "ground_state": {"method": "r²SCAN", "program": "dft", "energy_above_hull_meV_per_atom": 0, "magnetic_order": "none"}, "notes_on_the_results": {"notes": ["The remaining notes are on the crystal's structure and ground state.", "Learned potentials relaxed some other structures of this formula and put them higher, and DFT didn't calculate them, so one may still be lower."]}, "run_times": {"this_property": ["The learned potential PET-OMat, first guess at the structure, which DFT may not use (24 atoms): 8 s on 4 vCPUs (Intel Xeon).", "The learned potential PET-OMat, screening and relaxations of candidate slabs, 4 runs: from 86 s (at most 128 atoms, 1 face) to 6.5 min (at most 128 atoms, 16 faces) on 16 vCPUs, summing to 14 min.", "r²SCAN relaxation in a fixed cell, 6 runs (cell with vacuum): from 31 s (72 atoms, 6 k-points, 5 steps) to 53 s (120 atoms, 6 k-points, 4 steps) on 16 vCPUs (AMD EPYC), summing to 3.9 min.", "r²SCAN single point, 8 runs (cell with vacuum): from 14 s (48 atoms, 6 k-points) to 39 s (120 atoms, 6 k-points) on 16 vCPUs (AMD EPYC), summing to 3.0 min.", "r²SCAN single point, 4 runs: from 14 s (24 atoms, 30 k-points) to 22 s (24 atoms, 50 k-points) on 4 vCPUs (AMD EPYC), summing to 75 s.", "r²SCAN single point with band energies, 3 runs (cell with vacuum): from 59 s (72 atoms, 10 k-points, bands at 22 k-points) to 73 s (120 atoms, 6 k-points, bands at 14 k-points) on 16 vCPUs (AMD EPYC), summing to 3.4 min.", "r²SCAN single point with band energies, 2 runs (24 atoms, bands at 1 k-point): 11 s (18 k-points) and 13 s (24 k-points) on 4 vCPUs (AMD EPYC).", "HSE06 single point with band energies (24 atoms, 18 k-points, bands at 3 k-points): 16 s on 16 vCPUs (AMD EPYC).", "HSE06 single point, 3 runs (cell with vacuum): from 37 s (48 atoms, 3 k-points) to 84 s (72 atoms, 4 k-points) on 16 vCPUs (AMD EPYC), summing to 3.3 min.", "Together these used 7.6 vCPU-hours.", "These runs were for 3 cuts of its faces together."]}}